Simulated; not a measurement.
{"formula": "Hf2TiAs3", "space_group": "P-3m1", "property": "Bader charges", "method": {"name": "r²SCAN, with Bader's analysis of the density", "program": "our DFT code", "known_error": "In our tests on over 100 crystals, our DFT code's and VASP's mean charges of an element differed by 0.01 e in the median, and by about 0.3 e at most, in perchlorates, where our DFT code's match a calculation with all the electrons."}, "notes": ["Sites are numbered by element in the order of the structure's list, and are given only where an element's atoms differ by 0.05 e or more.", "A Bader charge is not an oxidation state: in a salt it's usually smaller, and in an alloy it also counts how the atoms share the space.", "Our own script averages the atoms' charges, and gives any maximum of the density on a bond between two like atoms of a non-metal or metalloid to those atoms.", "Electrons between the atoms, as in an electride, count as an atom's unless the density has a maximum there.", "The values leave out spin–orbit coupling.", "The remaining notes are on the crystal's structure and ground state.", "A non-collinear magnetic order, of which none was calculated, may be lower."], "caution": "The crystal's structure or ground state is in some doubt; see the notes after the results.", "values": {"mean_charges_e": {"Hf": 1.75, "Ti": 1.43, "As": -1.64}, "charges_of_unlike_sites_e": {"As1": -1.69, "As2": -1.62}, "mean_basin_volumes_Å3": {"Hf": 14.0, "Ti": 10.9, "As": 25.1}}, "structure": {"cell": {"a": 3.784, "c": 9.225}, "sites": [["Hf", "2d", "1/3", "2/3", 0.326], ["Ti", "1a", 0, 0, 0], ["As", "1b", 0, 0, 0.5], ["As", "2d", "1/3", "2/3", 0.8422]], "relaxed_in": "r²SCAN", "starting_structure": "a calculated one from the Alexandria database"}, "ground_state": {"method": "r²SCAN", "program": "our DFT code", "energy_above_hull_meV_per_atom": 89, "magnetic_order": "antiferromagnetic"}, "notes_on_the_results": {"notes": ["The remaining notes are on the crystal's structure and ground state.", "Only some starts reach its moments, and DFT often gives such a metal moments that the real one lacks, so this one's may not be real."]}, "run_times": {"this_property": ["Our DFT code, r²SCAN single point with Bader charges (12 atoms, 405 k-points, spin-polarised): 59 s on 16 vCPUs (AMD EPYC)."]}}